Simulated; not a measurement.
{"material": "ZnS with Cd on 41.7% of the cation sites, stress-free", "series": ["ZnS with 20 X on cation sites, in a cell of 48 formula units, stress-free: the element X changes", "ZnS with n Cd on cation sites, in a cell of 48 formula units, stress-free: the number n changes"], "method": "Plane-wave PAW DFT in our DFT code, with static nuclei, in a neutral periodic cell of 48 formula units, Zn28Cd20S48. Structures were searched with the learned potential PET-MAD, which also proposed the steps, and relaxed on r²SCAN+rVV10's forces at the k-point (¼, ¼, ¼). Values in r²SCAN, PBEsol and LDA are each relaxed again in that functional, on its own lattice, and HSE06's are single points on the r²SCAN+rVV10 structures. Energies, gaps and charges are taken on four k-points that include Γ, after a search for lower electronic states, which also tries spin in the main method, and in the others if the gap is narrow. A gap is between the last filled and the first empty level there, a defect's included. The smooth cutoff is centred at 570 eV, or 510 eV in HSE06. The cell's size and c/a are free, and it keeps its hexagonal or cubic shape. The cations are in one fixed quasi-random arrangement. Coordinations are Hoppe's effective ones, with their weighted bond lengths. The layered structure is the wurtzite's own cell, relaxed with each column's mean buckling held at zero, so it needn't be a minimum. Rock salt and zinc blende have a quasi-random arrangement of their own. Two cells' levels are lined up by the mean electrostatic potential at their S atoms. There is no vibrational, surface or interface energy.", "known_errors": ["The checks against measurements give mean differences, for r²SCAN+rVV10 unless another method is named. Our marks were set beforehand. A value's is in brackets, and changes between compositions or stresses have to be within 50% of their size, with 80% going the right way.", "The lattice constant a, against AlScN and GaScN films: 0.8% off on 13 values (mark 1%); the changes are 31% off; 9 of 9 go the right way. This met our marks.", "The ratio c/a, against AlScN, AlBN, GaScN and ZnMgO films: 0.9% off on 20 values (mark 1.5%); the changes are 33% off; 12 of 12 go the right way. This met our marks.", "The HSE06 gap, against AlScN, AlBN, AlYN and ZnMgO films: 12% off on 13 values (mark 10%); the changes are 39% off; 7 of 8 go the right way. This missed our marks.", "The dopant's share past which rock salt is lower than wurtzite, against where it first appears in films: 33% off on 4 values (mark 25%). This missed our marks. It's 49% against 35 to 40% in AlScN, 37% against 58% in ZnMgO, and 19% against 30% in AlCrN.", "Other dopants weren't checked, nor the effects of vacancies or strain.", "VASP's r²SCAN+rVV10 differs by 1% on 7 energies (of 339 meV per formula unit on average).", "In undoped crystals, on 33 energies (of 350 meV per formula unit on average), the differences from the RPA are 3% for r²SCAN+rVV10, 5% for r²SCAN, 9% for PBEsol, 6% for LDA and 4% for HSE06.", "A doped cell's stress-free phases are searched twice, the second time harder. So a lower form may remain.", "Another quasi-random arrangement of the dopants changed 36 energies between phases by 5% on average, and 27 meV per formula unit at most."], "doubts": ["Some of these results are doubtful; see the notes after them."], "energy_over_the_wurtzite_phase_meV_per_formula_unit": {"layered hexagonal (held flat)": {"r²SCAN+rVV10": 273.3, "r²SCAN": 278.0, "PBEsol": 272.9, "LDA": 287.9, "HSE06": 279.2, "methods_agree_on_the_sign": "yes"}, "rock salt": {"r²SCAN+rVV10": 343.1, "LDA": 359.9, "HSE06": 439.0, "methods_agree_on_the_sign": "yes among these, but there is no value in r²SCAN and PBEsol"}, "zinc blende": {"r²SCAN+rVV10": -6.3, "r²SCAN": -5.9, "PBEsol": -6.6, "LDA": -8.1, "HSE06": -4.0, "methods_agree_on_the_sign": "yes"}}, "lowest_of_these": {"r²SCAN+rVV10": "zinc blende", "r²SCAN": "zinc blende", "PBEsol": "zinc blende", "LDA": "zinc blende", "HSE06": "zinc blende"}, "changes": {"from": "ZnS, stress-free", "the layered hexagonal (held flat) phase's energy over the wurtzite phase's, in meV per formula unit": {"r²SCAN+rVV10": -76.4, "r²SCAN": -70.9, "PBEsol": -68.3, "LDA": -73.7, "HSE06": -55.9, "methods_agree_on_the_sign": "yes"}, "the zinc blende phase's energy over the wurtzite phase's, in meV per formula unit": {"r²SCAN+rVV10": -0.5, "r²SCAN": -0.6, "PBEsol": -1.0, "LDA": -1.2, "HSE06": -0.8, "methods_agree_on_the_sign": "too close to tell"}, "the wurtzite phase's gap, in eV": {"r²SCAN+rVV10": -0.66, "r²SCAN": -0.64, "PBEsol": -0.59, "LDA": -0.64, "HSE06": -0.71, "methods_agree_on_the_sign": "yes"}, "the wurtzite phase's last filled and first empty levels, in eV": {"HSE06": [-0.07, -0.77]}}, "phases": {"wurtzite": {"search": "PET-MAD relaxed 51 starts, of which 51 kept this phase, and r²SCAN+rVV10 refined 2.", "r²SCAN+rVV10": {"a_A": 3.933, "c_A": 6.439, "c_over_a": 1.637, "mean_u": 0.3746, "least_and_most_buckling_of_a_column_A": [0.69, 0.9], "volume_per_cation_site_A3": 43.12, "by_element": {"Zn": {"coordination": 4.0, "bond_A": 2.343, "bader_charge_e": 0.98}, "Cd": {"coordination": 4.0, "bond_A": 2.515, "bader_charge_e": 0.93}, "S": {"coordination": 3.9, "bond_A": 2.399, "bader_charge_e": -0.96}}}, "r²SCAN": {"a_A": 3.951, "c_A": 6.464}, "PBEsol": {"a_A": 3.92, "c_A": 6.417}, "LDA": {"a_A": 3.874, "c_A": 6.35}, "gap_eV": {"r²SCAN+rVV10": 2.12, "r²SCAN": 2.14, "PBEsol": 1.57, "LDA": 1.55, "HSE06": 2.79}}, "layered hexagonal (held flat)": {"r²SCAN+rVV10": {"a_A": 4.125, "c_A": 5.773, "c_over_a": 1.4, "mean_u": 0.5, "least_and_most_buckling_of_a_column_A": [0.0, 0.0], "volume_per_cation_site_A3": 42.54, "by_element": {"Zn": {"coordination": 3.5, "bond_A": 2.334, "bader_charge_e": 1.0}, "Cd": {"coordination": 4.2, "bond_A": 2.561, "bader_charge_e": 0.98}, "S": {"coordination": 3.5, "bond_A": 2.409, "bader_charge_e": -0.99}}}, "r²SCAN": {"a_A": 4.128, "c_A": 5.877}, "PBEsol": {"a_A": 4.12, "c_A": 5.708}, "LDA": {"a_A": 4.077, "c_A": 5.627}, "gap_eV": {"r²SCAN+rVV10": 1.86, "r²SCAN": 1.96, "PBEsol": 1.34, "LDA": 1.22, "HSE06": 2.53}, "last_filled_and_first_empty_levels'_shifts_from_the_wurtzite_phase_eV": {"HSE06": [-0.08, -0.35]}}, "rock salt": {"search": "PET-MAD relaxed 27 starts, of which 0 kept this phase, and r²SCAN+rVV10 refined 2.", "r²SCAN+rVV10": {"a_A": 5.306, "volume_per_cation_site_A3": 37.35, "by_element": {"Zn": {"coordination": 4.4, "bond_A": 2.432, "bader_charge_e": 1.0}, "Cd": {"coordination": 5.4, "bond_A": 2.674, "bader_charge_e": 1.0}, "S": {"coordination": 4.5, "bond_A": 2.512, "bader_charge_e": -1.0}}}, "LDA": {"a_A": 5.227}, "gap_eV": {"r²SCAN+rVV10": 1.51, "LDA": 1.08, "HSE06": 2.07}, "last_filled_and_first_empty_levels'_shifts_from_the_wurtzite_phase_eV": {"HSE06": [0.09, -0.64]}}, "zinc blende": {"search": "PET-MAD relaxed 51 starts, of which 51 kept this phase, and r²SCAN+rVV10 refined 2.", "r²SCAN+rVV10": {"a_A": 5.564, "volume_per_cation_site_A3": 43.07, "by_element": {"Zn": {"coordination": 4.0, "bond_A": 2.339, "bader_charge_e": 0.97}, "Cd": {"coordination": 4.0, "bond_A": 2.517, "bader_charge_e": 0.93}, "S": {"coordination": 3.9, "bond_A": 2.397, "bader_charge_e": -0.95}}}, "r²SCAN": {"a_A": 5.588}, "PBEsol": {"a_A": 5.547}, "LDA": {"a_A": 5.484}, "gap_eV": {"r²SCAN+rVV10": 2.06, "r²SCAN": 2.08, "PBEsol": 1.51, "LDA": 1.5, "HSE06": 2.74}, "last_filled_and_first_empty_levels'_shifts_from_the_wurtzite_phase_eV": {"HSE06": [-0.02, -0.07]}}}, "r²SCAN+rVV10_structure_of_the_wurtzite_phase": {"cell_A": [[11.798, 0.0, 0.0], [0.0, 13.623, 0.0], [0.0, 0.0, 12.878]], "fractional_positions": {"Zn": "0.9967 0.0057 0.9960; 0.1625 0.2437 0.9956; 0.9932 0.0033 0.5025; 0.1583 0.2493 0.5036; 0.9955 0.1657 0.7499; 0.1569 0.4122 0.7477; 0.9986 0.6719 0.2589; 0.1614 0.9224 0.2500; 0.9929 0.4977 0.5075; 0.9940 0.6667 0.7433; 0.1587 0.9197 0.7496; 0.3313 0.1673 0.2551; 0.5045 0.4126 0.2542; 0.5066 0.2493 0.4962; 0.5055 0.7499 0.9957; 0.5037 0.9213 0.2511; 0.5060 0.9157 0.7492; 0.8334 0.2498 0.9879; 0.6747 0.0005 0.5027; 0.8346 0.2493 0.5092; 0.6727 0.1627 0.7429; 0.8331 0.4167 0.7471; 0.6667 0.4997 0.9965; 0.8375 0.9149 0.2563; 0.6748 0.4980 0.5035; 0.8345 0.7498 0.5025; 0.6744 0.6680 0.7515; 0.8368 0.9176 0.7425", "Cd": "0.9989 0.1622 0.2501; 0.1632 0.4113 0.2526; 0.9946 0.4937 0.9959; 0.1586 0.7578 0.0027; 0.1580 0.7558 0.4987; 0.3348 0.9979 0.0068; 0.5043 0.2507 0.0045; 0.3338 0.0064 0.4963; 0.3305 0.1625 0.7443; 0.5056 0.4141 0.7427; 0.3297 0.4962 0.0022; 0.3360 0.6721 0.2467; 0.3341 0.4918 0.4974; 0.5101 0.7543 0.5032; 0.3305 0.6698 0.7527; 0.6727 0.9982 0.9982; 0.6724 0.1654 0.2548; 0.8325 0.4197 0.2536; 0.8345 0.7517 0.9993; 0.6657 0.6672 0.2487", "S": "0.9964 0.9905 0.1788; 0.1745 0.2414 0.1775; 0.9950 0.1667 0.4462; 0.1497 0.4109 0.4470; 0.9985 0.0036 0.6845; 0.1531 0.2505 0.6845; 0.9976 0.1675 0.9335; 0.1640 0.4025 0.9294; 0.0012 0.5147 0.1896; 0.1558 0.7588 0.1988; 0.9881 0.6583 0.4395; 0.1525 0.9290 0.4307; 0.9967 0.5005 0.6896; 0.1527 0.7570 0.6941; 0.9999 0.6629 0.9226; 0.1559 0.9284 0.9302; 0.3336 0.0011 0.2037; 0.4929 0.2500 0.1993; 0.3307 0.1844 0.4376; 0.5172 0.4123 0.4371; 0.3334 0.9836 0.6916; 0.5109 0.2400 0.6772; 0.3272 0.1702 0.9387; 0.5084 0.4213 0.9363; 0.3435 0.4940 0.1979; 0.5029 0.7654 0.1776; 0.3347 0.6689 0.4423; 0.5138 0.9261 0.4318; 0.3201 0.4931 0.6933; 0.5131 0.7521 0.6973; 0.3385 0.6732 0.9485; 0.5022 0.9090 0.9300; 0.6730 0.9905 0.1932; 0.8352 0.2524 0.1695; 0.6736 0.1653 0.4501; 0.8340 0.4111 0.4491; 0.6698 0.9977 0.6860; 0.8343 0.2509 0.6904; 0.6746 0.1687 0.9248; 0.8200 0.4113 0.9287; 0.6564 0.4953 0.1780; 0.8430 0.7552 0.1943; 0.6797 0.6591 0.4432; 0.8352 0.9149 0.4402; 0.6790 0.5074 0.6841; 0.8335 0.7528 0.6856; 0.6617 0.6613 0.9343; 0.8461 0.9209 0.9231"}}, "notes_on_the_results": {"doubts": ["In r²SCAN, the rock salt phase distorted past our own limit of 0.40 Å rms. It ended 0.47 Å rms from that lattice's sites.", "In PBEsol, the rock salt phase distorted past our own limit of 0.40 Å rms. It ended 0.42 Å rms from that lattice's sites."]}, "run_times": ["one phase's search with PET-MAD, and its r²SCAN+rVV10 relaxations in our DFT code, 6 runs (96 atoms): 136 to 554 s each on 8 vCPUs (AMD EPYC, AMD EPYC 9755).", "one route's r²SCAN+rVV10 relaxations and elastic bands in our DFT code, with starts and steps from PET-MAD (96 atoms): 1,877 s on 8 vCPUs (Intel Xeon 6975P-C).", "r²SCAN+rVV10 single points in our DFT code, with a search for lower electronic states and Bader charges (96 atoms): 1,243 s on 8 vCPUs (AMD EPYC 9755).", "the phases, bands and saddle relaxed again in r²SCAN, in our DFT code, with steps from PET-MAD (96 atoms): 1,628 s on 8 vCPUs (AMD EPYC 9755).", "r²SCAN single points in our DFT code, with a search for lower electronic states (96 atoms): 210 s on 8 vCPUs (AMD EPYC 9755).", "the phases, bands and saddle relaxed again in PBEsol, in our DFT code, with steps from PET-MAD (96 atoms): 979 s on 8 vCPUs (AMD EPYC 9755).", "PBEsol single points in our DFT code, with a search for lower electronic states (96 atoms): 183 s on 8 vCPUs (AMD EPYC 9755).", "the phases, bands and saddle relaxed again in LDA, in our DFT code, with steps from PET-MAD (96 atoms): 1,426 s on 8 vCPUs (AMD EPYC 9755).", "LDA single points in our DFT code, with a search for lower electronic states (96 atoms): 167 s on 8 vCPUs (AMD EPYC 9755).", "HSE06 single points in our DFT code, with a search for lower electronic states (96 atoms): 109 s on one H100."]}